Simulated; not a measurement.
{"formula": "Tl3(CO3)F", "space_group": "P6_3/m", "property": "orbital make-up of the electronic states", "method": {"name": "r²SCAN, with Löwdin's projections of the states", "program": "our DFT code", "known_error": "In our tests on 61 crystals, our DFT code and VASP agreed within 0.05 eV on a centre and 1 point on a share nine times in ten, but another choice of orbitals often changes a share by 10 to 60% of itself, and typically moves a centre by 0.1 eV, or by 0.3 for an early metal's d and 0.7 for a metal's p."}, "notes": ["Our DFT code projects the states on free atoms' orbitals, made orthogonal by Löwdin's method, and our own script averages over energy, so counts and shares are approximate.", "A shell's centre is the mean energy of the middle 80% of its filled states, over all its element's atoms, and its marks are the means around their 10% and 90% points. Its count includes its share of the bonds, so a formally empty shell has one too.", "What a shell has below the lowest energy that is counted, as in the 2s bands of N, O and F, is left out, so its count can be short.", "Energies are from the valence-band top, and states are counted down to −12 eV, or −17 for Tl 6s. A shell may have gaps between its marks, so its centre is a mean and needn't be a level. Weight in a distant band can pull a mark far out, and the centre too.", "The shares of the highest filled and the lowest empty state are means over any states that are degenerate with them. Those within 0.3 eV can differ, since a flatter band nearby can outweigh that state.", "The rest of the states lies in shells that aren't named, such as most elements' outer s, or in no orbital, as between the atoms.", "These states are calculated without spin–orbit coupling, which would split Tl 6p.", "The remaining notes are on the crystal's structure and ground state.", "The gap in r²SCAN is typically 20 to 30% too narrow, by our tests.", "With spin–orbit coupling a gap in r²SCAN is usually too narrow, so it needn't be nearer the real one than the gap without."], "structure": {"cell": {"a": 7.516, "c": 6.011}, "sites": [["Tl", "6h", 0.3367, 0.0848, 0.25], ["C", "2c", "1/3", "2/3", 0.25], ["O", "6h", 0.1732, 0.6879, 0.25], ["F", "2b", 0, 0, 0]], "relaxed_in": "r²SCAN", "starting_structure": "a calculated one from the Materials Project"}, "values": {"filled_shells": {"Tl 6s": {"electrons_per_atom": 1.8, "centre_eV": -2.8, "lower_mark_eV": -5.2, "upper_mark_eV": -0.3}, "Tl 6p": {"electrons_per_atom": 0.6, "centre_eV": -3.12, "lower_mark_eV": -6.7, "upper_mark_eV": -0.5}, "C 2p": {"electrons_per_atom": 1.4, "centre_eV": -5.75, "lower_mark_eV": -6.0, "upper_mark_eV": -4.8}, "O 2p": {"electrons_per_atom": 4.7, "centre_eV": -2.88, "lower_mark_eV": -6.7, "upper_mark_eV": -0.3}, "F 2p": {"electrons_per_atom": 5.6, "centre_eV": -2.88, "lower_mark_eV": -4.4, "upper_mark_eV": -1.5}}, "shares_within_0.3_eV_of_the_valence_band_top_percent": {"O 2p": 70, "Tl 6s": 20, "F 2p": 5, "Tl 6p": 4, "the rest": 1}, "shares_within_0.3_eV_of_the_conduction_band_bottom_percent": {"Tl 6p": 81, "C 2p": 8, "O 2p": 3, "Tl 6s": 1, "F 2p": 1, "the rest": 6}, "shares_of_the_highest_filled_state_percent": {"O 2p": 67, "Tl 6s": 24, "F 2p": 5, "Tl 6p": 2, "the rest": 1}, "shares_of_the_lowest_empty_state_percent": {"Tl 6p": 84, "C 2p": 11, "O 2p": 1, "the rest": 4}}, "ground_state": {"method": "r²SCAN", "program": "our DFT code", "energy_above_hull_meV_per_atom": 6, "magnetic_order": "none"}, "notes_on_the_results": {"notes": ["The remaining notes are on the crystal's structure and ground state.", "The crystal's relaxation began in space group P2_1/m with 16 atoms in the primitive cell, and ended within 0.03 Å of the higher symmetry of space group P6_3/m."]}, "run_times": {"this_property": ["Our DFT code, r²SCAN single point with density of states (16 atoms, 4×4×4 k-mesh, 9×9×9 k-mesh for the density of states): 25 s on 16 vCPUs (AMD EPYC)."]}}